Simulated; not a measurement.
{"property": "XPS core-level shifts at a defect", "host": "hexagonal La₂O₃", "formula": "La2O3", "space_group": "P-3m1", "defect": "F on a site of O next to Y on a site of La", "symbol": "F_O–Y_La(+1)", "charge": 1, "series": ["Core-level shifts of F in hexagonal La₂O₃", "Core-level shifts of Y in hexagonal La₂O₃", "Core-level shifts of the host's atoms around a guest on a site of O next to Y on a site of La in hexagonal La₂O₃"], "method": "Every value is calculated by DFT, and not measured, in the plane-wave PAW program VASP 6.6.1. The cell has 120 sites, on a lattice from r²SCAN in our DFT code, with one mean-value k-point, a cutoff of 410 eV and the PAW files F, La, O and Y_sv. The start is the lowest state of this charge in an earlier search of many sites, shapes and spins, in r²SCAN and HSE06. Its relaxation is in the meta-GGA r²SCAN, as a closed shell. That state's bonds, charges and core levels are used to choose at most three atoms, within 5.5 Å of the defect. On that structure, r²SCAN, the screened hybrid HSE06 and the GGA PBEsol give each one's binding energy as the difference of two total energies (ΔSCF), without and with a whole core hole. Its electron leaves the cell, the valence electrons relax, and the atoms and the other core electrons are held. The hole has no spin, and there is no spin–orbit coupling. Such an energy holds a constant of the PAW file, so only its shift is given, from a reference in the same supercell. Our own code aligns each cell with the perfect one by its far atoms' core levels, and takes out the potential of a charged defect's images, as Kumagai and Oba's point charges (Phys. Rev. B 89, 195205) in the crystal's calculated static permittivity. Bader charges are from critic2, with the smooth valence density summed in the whole density's basins, so they can differ from all-electron ones. The warm-ups start from neutral atoms' density, which in a charged cell draws a harmless warning from VASP's mixer (BRMIX).", "definitions": "A positive shift is to a higher binding energy. It's that between two peaks of one sample, with one Fermi level, in the limit of few defects. A defect that moves the Fermi level also moves all the peaks together, which isn't counted. A charged defect's own potential is counted, with no screening by free carriers or by a nearby defect of the other sign. The initial-state part is from the Kohn–Sham core level in the ground state, and the screening part is the rest, which is negative where the electrons screen the hole better than at the reference. The final state is the one that an SCF with a closed shell reached, and there are no satellites, widths or intensities. Few atoms lie beside a dilute defect, so a shift doesn't show that its peak could be seen. A small v is a vacancy.", "lab_check": "This method missed its lab check, whose mark was a mean miss of 25%. On 36 shifts of a host's atom with one or two known bonds changed, r²SCAN's mean miss was 0.63 eV, or 56% of the measured shifts' mean size (59% in HSE06 and 52% in PBEsol). Of the 34 that were measured at 0.3 eV or more, it gave 33 the right sign and 1 almost no shift, but it gave the smaller shift of Si–H in silicon the wrong sign. All are lines of O, C, Si, Ge or As, so no metal's line was checked, and none was measured at a lone defect in a bulk crystal. They are of the same bond at a surface, at an interface or in a film, where its strain, screening and charge differ. Our shift was too large in 13 of the 14 where our defect was charged (mostly O–H), and too small in 15 of the 22 where it was neutral. On 6 shifts between two forms of a guest, mostly in heavily doped or implanted samples, r²SCAN's mean miss was 2.55 eV (89%), with every sign right. Most of that miss is from two shifts in SiO₂ between forms of opposite charge, which it made about 2.5 times too large.", "known_error": "In our tests in r²SCAN, a cell about twice as large moved 35 shifts at 16 charged defects by a mean 0.02 eV (1.5% of their mean size) and at most 0.08, and 12 shifts at 6 neutral ones by a mean 0.04 eV (6%) and at most 0.15, at a deep defect in silicon. A cutoff of 600 eV with harder PAW files for the light elements moved 20 shifts by a mean 0.01 eV (0.7%). Like atoms' core levels in the perfect cells differ by up to 0.04 eV, and mostly by under 0.01, so a shift of under 0.1 eV means little. Searching 61 defects again, with three times the random moves, found a lower state at 7 of their 183 stable charges (4%).", "notes": ["A list of an atom's neighbours stops at twelve or fourteen, and may skip mere contacts, so more atoms can lie within its range of lengths."], "lines": [{"line": "F 1s", "atom": "F1", "which": "the defect's own F", "neighbours_in_r²SCAN": "5 La at 2.76 to 2.85 Å, 1 Y at 2.86 Å and 6 O at 3.01 to 3.12 Å", "Bader_charge_in_r²SCAN_e": -0.86, "against": "the line of F_O(+1) in the same crystal", "shift_eV": {"r²SCAN": -0.12, "HSE06": -0.14, "PBEsol": -0.12}, "agreement_between_methods": "The three methods agree on the sign. They span 0.02 eV, or 16% of their mean size.", "parts_in_r²SCAN_eV": {"initial_state": -0.12, "screening": 0.0}, "alignment_and_images_included_in_r²SCAN_eV": -0.12, "reference_sites_in_r²SCAN": [{"neighbours": "6 La at 2.81 to 2.82 Å and 6 O at 3.08 Å", "Bader_charge_e": -0.86}]}, {"line": "Y 3d", "atom": "Y2", "which": "the defect's own Y", "neighbours_in_r²SCAN": "6 O at 2.20 to 2.58 Å and 1 F at 2.86 Å", "Bader_charge_in_r²SCAN_e": 2.19, "against": "the line of Y_La(0) in the same crystal", "shift_eV": {"r²SCAN": 0.1, "HSE06": 0.11, "PBEsol": 0.1}, "agreement_between_methods": "The three methods don't settle the sign, as at least one is within 0.1 eV of zero. They span 0.01 eV, or 10% of their mean size.", "parts_in_r²SCAN_eV": {"initial_state": 0.07, "screening": 0.03}, "alignment_and_images_included_in_r²SCAN_eV": 0.12, "reference_sites_in_r²SCAN": [{"neighbours": "7 O at 2.25 to 2.69 Å", "Bader_charge_e": 2.19}]}, {"line": "O 1s", "atom": "O3", "which": "the O whose bonds the defect changes most, or one of several such, which is on or near a site of its own, 2.2 Å from the nearest part of the defect", "neighbours_in_r²SCAN": "1 Y at 2.20 Å and 3 La at 2.37 to 2.45 Å", "Bader_charge_in_r²SCAN_e": -1.38, "against": "the line of O on the same kind of site in the perfect crystal", "shift_eV": {"r²SCAN": 0.2, "HSE06": 0.2, "PBEsol": 0.19}, "shift_from_the_mean_line_of_all_its_sites_eV": {"r²SCAN": 0.33, "HSE06": 0.33, "PBEsol": 0.32}, "agreement_between_methods": "The three methods agree on the sign. They span 0.01 eV, or 5% of their mean size.", "parts_in_r²SCAN_eV": {"initial_state": 0.11, "screening": 0.09}, "alignment_and_images_included_in_r²SCAN_eV": 0.0, "reference_sites_in_r²SCAN": [{"share": 0.33, "neighbours": "6 La at 2.73 Å", "Bader_charge_e": -1.44, "shift_from_the_mean_eV": -0.26}, {"is_this_atom's": true, "share": 0.67, "neighbours": "4 La at 2.37 to 2.45 Å", "Bader_charge_e": -1.36, "shift_from_the_mean_eV": 0.13}]}], "structure_in_r²SCAN": {"shape": "One F lies on a 6-fold site of O, with 5 La at 2.76 to 2.85 Å, 1 Y at 2.86 Å and 6 O at 3.01 to 3.12 Å. One Y lies on a 7-fold site of La, with 6 O at 2.20 to 2.58 Å and 1 F at 2.86 Å. Those two atoms are 2.86 Å apart. The site of O that holds F is of kind 1 of 2, which has 6 La at 2.73 Å in the perfect crystal.", "largest_force_eV_per_Å": 0.03, "triplet_above_the_closed_shell_at_this_structure_and_k_point_eV": 4.33, "nearest_and_most_shifted_atoms": {"columns": "atom, x, y and z (Å from the defect's middle), Bader charge (e), and initial-state shift (eV; F 1s, La 3d, O 1s and Y 3d) from its own site in the perfect crystal, or for one of the defect's own atoms from its reference", "rows": ["F1 1.014 -0.587 0.824 -0.86 -0.12", "Y2 -1.014 0.587 -0.824 +2.19 +0.07", "O3 -2.853 1.649 -1.388 -1.38 +0.11", "O4 -0.856 -1.613 -1.306 -1.39 +0.08", "O5 0.971 1.551 -1.306 -1.39 +0.08", "O6 -0.953 0.554 -3.108 -1.38 +0.07", "O7 -0.919 2.621 0.757 -1.45 +0.10", "O8 -2.733 -0.509 0.754 -1.45 +0.09", "La9 -0.971 -1.758 2.336 +2.10 +0.13", "La10 1.033 1.716 2.341 +2.10 +0.14", "La11 3.060 0.567 -0.729 +2.09 +0.16", "La12 1.036 -2.936 -0.735 +2.09 +0.18", "La13 3.103 -1.794 2.347 +2.09 +0.13", "O14 -0.864 0.495 3.009 -1.36 +0.08", "O15 2.975 0.493 2.939 -1.37 +0.11", "O16 1.059 -2.830 2.938 -1.37 +0.11", "La17 1.043 3.866 -0.698 +2.09 +0.18", "La18 -2.827 -2.834 -0.695 +2.09 +0.17", "O19 1.029 3.946 2.971 -1.36 +0.17", "O20 -2.912 -2.865 2.962 -1.36 +0.16", "O21 1.051 -5.168 -1.377 -1.36 +0.15", "La22 3.016 -1.734 -3.790 +2.09 +0.15"]}, "references": {"F_O(+1)": "One F lies on a 6-fold site of O, with 6 La at 2.81 to 2.82 Å and 6 O at 3.08 Å. The site of O that holds F is of kind 1 of 2, which has 6 La at 2.73 Å in the perfect crystal.", "Y_La(0)": "One Y lies on a 7-fold site of La, with 7 O at 2.25 to 2.69 Å."}, "primitive_cell_Å": ["3.9352 0.0000 0.0000", "-1.9676 3.4080 0.0000", "0.0000 0.0000 6.1270"], "supercell_matrix": [[2, 4, 0], [2, -2, 0], [-1, -2, -2]], "nearest_image_Å": 13.6}, "run_times": ["r²SCAN relaxation in VASP, with core levels and a triplet's single point, 3 runs (120 atoms): 1,758 to 2,659 s each on 16 vCPUs (AMD EPYC, Intel Xeon).", "r²SCAN relaxation of the perfect cell in VASP, with core levels (120 atoms): 1,021 s on 16 vCPUs (AMD EPYC).", "r²SCAN single point in VASP, and its Bader charges in critic2, 4 runs (120 atoms): 481 to 1,500 s each on 16 vCPUs (AMD EPYC, Intel Xeon).", "r²SCAN single points without a core hole and with each, in VASP, from a semilocal warm-up, 4 runs (120 atoms): 2,306 to 5,751 s each on 16 vCPUs (AMD EPYC, Intel Xeon).", "HSE06 single point without a core hole, in VASP, from a semilocal warm-up, 4 runs (120 atoms): 1,098 to 2,066 s each on 16 vCPUs (AMD EPYC, Intel Xeon).", "HSE06 single point with a core hole, in VASP, from a semilocal warm-up, 7 runs (120 atoms): 1,027 to 1,945 s each on 16 vCPUs (AMD EPYC, Intel Xeon).", "PBEsol single points without a core hole and with each, in VASP, from a semilocal warm-up, 4 runs (120 atoms): 485 to 1,013 s each on 16 vCPUs (AMD EPYC).", "PBEsol single point without a core hole, in VASP, from a semilocal warm-up (120 atoms): 292 s on 16 vCPUs (AMD EPYC)."]}